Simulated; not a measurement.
{"formula": "Cu2(OH)3Cl", "space_group": "Pnma", "property": "band gap and magnetic moments under pressure", "method": {"name": "r²SCAN, from cells of slightly less and more volume with the shape and atoms relaxed, at 0 K", "program": "dft", "known_error": "In our tests of r²SCAN on nine mostly stiff crystals without moments, the gap's dE/d ln V was on average 1.0 eV from the measured one and its dE/dP 7 meV per GPa, though a soft crystal's error per GPa can be many times that, and those tests say nothing of a magnet's slopes."}, "notes": ["The remaining notes are on the crystal's structure and ground state.", "r²SCAN can choose the wrong magnetic order, or give one to a crystal that really has none."], "caution": "Some of these results are doubtful; see the notes after them.", "structure": {"cell": {"a": 6.015, "b": 6.902, "c": 9.066}, "sites": [["Cu", "4a", 0, 0, 0], ["Cu", "4c", 0.1865, 0.25, 0.2568], ["O", "4c", 0.144, 0.25, 0.9941], ["O", "8d", 0.0626, 0.5679, 0.7894], ["H", "4c", 0.2944, 0.25, 0.9545], ["H", "8d", 0.0765, 0.0459, 0.7253], ["Cl", "4c", 0.1408, 0.25, 0.5617]], "relaxed_in": "r²SCAN", "starting_structure": "a measured one from the Crystallography Open Database"}, "values": {"gap_slope_with_pressure_meV_per_GPa": 6.1, "gap_slope_with_log_volume_eV": -0.44, "least_direct_gap_slope_with_log_volume_eV": -0.24, "log_moment_slope_with_log_volume": -0.03, "hydrostatic_bulk_modulus_GPa": 71.7}, "ground_state": {"method": "r²SCAN", "program": "dft", "energy_above_hull_meV_per_atom": 0, "band_gap_eV": 1.1, "magnetic_order": "antiferromagnetic"}, "notes_on_the_results": {"notes": ["With 2% less and more volume (steps of 0.02 in ln V), and the shape and atoms relaxed, in the same magnetic order, the pressure changes by +1.50 and −1.37 GPa, which is a bulk modulus of 71.7 GPa. Each 1% of volume changes a by 0.23%, b by 0.23% and c by 0.53%.", "The r²SCAN gap changes by +10 meV when squeezed and by −8 meV when stretched, so dE/d ln V is −0.44 eV and dE/dP is 6.1 meV per GPa.", "The least direct gap changes by +5 meV when squeezed and by −4 meV when stretched, so its dE/d ln V is −0.24 eV and its dE/dP is 3.4 meV per GPa.", "The integral of the spin density's size, which is 0.20 μB per atom, changes by +0.05% when squeezed and by −0.06% when stretched, so d ln m/d ln V is −0.03.", "A slope of under 1 eV in the volume is within the method's error, so even its sign is unsure.", "The remaining notes are on the crystal's structure and ground state.", "In its magnetic order, a distortion shifts atoms by up to 0.02 Å, which is averaged out in the structure that is given.", "Without a U, the gap in r²SCAN of a compound with moments on an open d shell can be several times too narrow."]}, "run_times": {"this_property": ["r²SCAN relaxation in a fixed cell, 6 runs (36 atoms, 96 k-points, spin-polarised): from 83 s (1 step) to 3.6 min (5 steps) on 16 vCPUs (Intel Xeon), summing to 14 min.", "r²SCAN single point with band energies, 3 runs (36 atoms, 96 k-points, bands at 62 k-points, spin-polarised): 76 to 95 s each on 16 vCPUs (Intel Xeon), summing to 4.2 min.", "Together these used 5.0 vCPU-hours."]}}